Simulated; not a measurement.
{"property": "adsorption energy", "adsorbate": "PH3", "adsorbate_name": "phosphine", "adsorbate_formula": "H3P", "surface": "α-cristobalite SiO₂(101) with 4.9 single silanols per nm²", "series": ["Adsorption of the hydrides of Si, P, S and Cl on α-cristobalite SiO₂(101) with 4.9 single silanols per nm², changing the element", "Adsorption of the hydrides of group 15 on α-cristobalite SiO₂(101) with 4.9 single silanols per nm², changing the element", "Adsorption of compounds of P on α-cristobalite SiO₂(101) with 4.9 single silanols per nm², changing the ligands", "Adsorption of the compounds MH3 on α-cristobalite SiO₂(101) with 4.9 single silanols per nm², changing the central atom M", "Adsorption of PH3 on hydroxylated crystalline oxides, changing the oxide", "Adsorption of PH3 on hydroxylated SiO₂, changing its form and face", "Adsorption of PH3 on the metals, nitrides and oxides that meet in selective deposition, changing the surface", "Adsorption of PH3 on α-cristobalite SiO₂(101), changing how the surface is ended"], "definition": "The energy of the slab with one adsorbate, less those of the relaxed clean slab and the free adsorbate, so that a negative one means binding. It has no zero-point, thermal or spin–orbit term.", "method": "Plane-wave PAW DFT, with a dipole correction and Gaussian smearing of 0.01 eV, extrapolated to none. r²SCAN+rVV10 relaxed the slabs at a cutoff of 570 eV with the Γ point. rev-vdW-DF2, RPBE-D3, HSE06-D3 and ωB97M-V are self-consistent single points on those structures, at 510 eV (570 for ωB97M-V). D3 is the dftd3 library's, with zero damping for RPBE and Becke–Johnson damping for HSE06. The free adsorbate is in a box, at Γ. The DFT code's cutoffs are the middle of a smooth edge, and its single points have its search for lower electronic states. The slab's runs have no spin, and that with the adsorbate was tested for a magnetic state.", "slab": "The slab was cut from the bulk crystal, with two sheets of tetrahedra. Its lowest layers are held at the bulk's places, and their cut bonds are capped with H. Its top was annealed with the learned potential PET-MAD-S 1.6, and r²SCAN+rVV10 then chose among several forms. Its cell has 64 O, 32 Si and 16 H, and one adsorbate on one side, which is 0.61 per nm².", "search": "The learned potential PET-MAD with D3 proposed poses from 80 starts and 48 further moves. DFT took a few steps in 10 trials, and went on to relax 4. The search was for the whole molecule, and didn't look for its reactions, whose products may lie much lower. Starts were put in contact, so a barrier may lie between the gas and a structure here.", "known_errors": "Against 14 measured energies of small molecules on hydroxylated silica, r²SCAN+rVV10 failed our check. It missed them by 0.51 eV on average (95% of their mean), mostly binding too strongly, and changes between like cases by 0.30 eV (326%). The other methods' errors in the energies were 83% in rev-vdW-DF2, 78% in RPBE-D3, 101% in HSE06-D3 and 93% in ωB97M-V. All but one of those cases set a powder against the best site of a small patch of glass, which has deep hollows and strained Si. They leave out additions across a Si–O bond, by a rule made after the first results. On quartz, the one crystal, r²SCAN+rVV10's error was 5%. None of those adsorbates had P. In 76 adsorptions of molecules on silicon and, less often, its oxide and nitride, mostly weak ones, the mean differences from our values corrected to CCSD(T) were 8% (0.05 eV) for r²SCAN+rVV10, 10% for rev-vdW-DF2, 12% for ωB97M-V, 15% for RPBE-D3 and 17% for HSE06-D3. In 70 random cases, two searches that were at least as thorough as this one differed by over 0.05 eV in five (by up to 1.2 eV, or about 50%), and in a sixth only one of them found a minimum with the molecule whole. So a lower structure is missed in a few per cent or more. In 25 cases, 1.3 to 2 times the area moved the energy by 0.02 eV on average (1%), and 0.19 at most. In 27 cases on nine crystalline faces, a slab half as thick again moved it by 0.01 eV on average (1%) and 0.08 at most, but on rutile TiO₂(110) the thickness moved it by up to 0.3 eV (12%).", "adsorption_energy_eV": {"r²SCAN+rVV10": -0.33, "rev-vdW-DF2": -0.31, "RPBE-D3": -0.28, "HSE06-D3": -0.4, "ωB97M-V": -0.32}, "agreement": "The 5 functionals agree on the sign. They span 0.12 eV, or 36% of r²SCAN+rVV10's value.", "in_r²SCAN+rVV10": {"geometry": {"about": "A bond here is a distance within 0.4 Å of the sum of two covalent radii, or 0.3 Å with H.", "binding": "No atom of it is within bonding distance of the surface, and it has no ordinary hydrogen bond.", "pair_that_comes_nearest_to_a_bond_ang": {"adsorbate P to surface H": 2.43}, "height_of_its_lowest_P_over_the_outermost_O_ang": 1.5, "its_most_changed_bonds_free_and_adsorbed_ang": {"P–H": [[1.419, 1.414], [1.419, 1.414], [1.419, 1.416]]}, "largest_move_in_the_slab_but_for_H_ang": {"O": 0.16}, "shortest_distance_to_its_periodic_images_ang": 10.78}, "parts_of_the_energy_eV": {"straining_the_slab": 0.05, "straining_the_adsorbate": 0.01, "joining_the_two_in_those_shapes": -0.39}, "rVV10's_term_within_the_whole_eV": -0.12, "bader_charges_e": {"net_on_the_adsorbate's_atoms": 0.05}, "dipole_of_the_free_adsorbate_debye": 0.64, "shift_of_the_vacuum_level_on_adsorption_eV": -0.22, "vibrations": {"about": "Harmonic and unscaled. The slab is fixed. Modes against the surface are rough, and those under 100 cm⁻¹ aren't listed.", "free_per_cm": [2404, 2403, 2392, 1132, 1132, 1000], "adsorbed_per_cm": [2436, 2429, 2414, 1125, 1119, 988, 210, 187], "change_of_zero_point_energy_on_adsorption_eV": 0.04}, "structure": {"about": "In Å, from the slab's nearest atom, with z along the outward normal.", "cell_ang": [[12.857, 0.0, 0.0], [-2.052, 12.692, 0.0], [0.0, 0.0, 25.0]], "adsorbate": ["P 2.25 0.08 0.92", "H 2.54 1.29 1.59", "H 2.99 -0.74 1.80", "H 3.29 0.22 -0.03"], "nearest_atoms_of_the_slab": ["H 0.00 0.00 0.00", "O 4.59 -1.28 -1.92", "O 2.00 -1.39 -2.37", "O 3.38 2.07 -2.59", "Si 3.31 -2.27 -2.02", "O 2.98 -2.98 -0.59", "O -0.75 0.30 -0.54", "O 0.86 1.95 -1.91", "O 5.18 3.11 -0.90", "O 5.76 1.07 -2.51", "Si 4.93 2.45 -2.37", "Si 5.65 -0.50 -2.88", "H 3.33 -3.86 -0.44"]}}, "orbital_levels_from_the_vacuum_eV": {"about": "A thin slab's edges differ from a thick crystal's, and may be those of either face. An empty level within 1.2 eV of the vacuum is left out.", "r²SCAN+rVV10": {"clean_slab_over_the_whole_zone": {"highest_filled": -8.31, "lowest_empty": -1.59}, "free_adsorbate": {"highest_filled": -6.95}, "with_the_adsorbate_on_the_mesh": {"highest_filled": -7.28, "lowest_empty": -1.38, "shares_of_those_on_the_adsorbate": [0.83, 0.05]}}, "HSE06": {"clean_slab_over_the_whole_zone": {"highest_filled": -9.17, "lowest_empty": -1.4}, "free_adsorbate": {"highest_filled": -7.51}, "with_the_adsorbate_on_the_mesh": {"highest_filled": -7.82, "lowest_empty": -1.23, "shares_of_those_on_the_adsorbate": [0.84, 0.1]}}}, "runs_below": "They are those on the slab with its adsorbate, and any that ran out of memory. The references' had like inputs, and are left out with their warnings. The first steps were stopped after six on purpose, which the DFT code can call a failure.", "run_times": ["search for poses with the learned potential PET-MAD-S 1.6.0 and D3 (116 atoms): 1,631 s on 16 vCPUs (AMD EPYC).", "r²SCAN+rVV10 first steps from several poses in the DFT code, 3 runs (116 atoms): 184 to 303 s each on 8 vCPUs (AMD EPYC).", "r²SCAN+rVV10 relaxation, 3 runs (116 atoms): 111 to 153 s each on 8 vCPUs (AMD EPYC).", "r²SCAN+rVV10 forces at displaced structures, for vibrations, in the DFT code (116 atoms): 963 s on 8 vCPUs (AMD EPYC).", "r²SCAN+rVV10 single point, 2 runs (116 atoms): 105 to 207 s each on 8 vCPUs (AMD EPYC).", "rev-vdW-DF2 and RPBE single points (116 atoms): 52 s on 8 vCPUs (AMD EPYC).", "HSE06 single point (116 atoms): 12 s on one H200.", "ωB97M-V single point (116 atoms): 19 s on one H200."]}